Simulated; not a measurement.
{"material": "amorphous Nb₀.₆Si₀.₄O₁.₄N₀.₆ on GaN", "family": "amorphous insulators on GaN and silicon carbide", "design": {"channel": "GaN", "host": "Nb", "guest": "Si", "share": 0.4, "nitrogen": 0.3}, "what": "one periodic stack of amorphous Nb₀.₆Si₀.₄O₁.₄N₀.₆ and GaN(0001), with two interfaces", "formula": "Ga120Nb23H18N145O59Si15", "method": "Quenched from the melt with the learned potential PET-MAD, and partly relaxed in r²SCAN with the channel's inner planes held. The barriers use this stack's line-up, HSE06 edges for the channel, and dielectric-dependent PBE0 edges for the vibrating glass. The channel is two mirrored halves, whose backs are capped with hydrogen and face each other across a gap.", "check_against_measurements": {"summary": "Barriers for holes were compared with 18 photoemission values from three groups, mostly of simple oxides on GaN. A change of insulator within one group's values was 0.63 eV off, against 1.03 eV for predicting no change, but among the metal oxides alone it was hardly better than predicting no change. Barriers for electrons failed the same check (1.6 eV off, no better than no change), and oxynitrides, the interface's own dipole and the other properties are unchecked.", "properties": {"barrier for holes": {"bar": "missed, with an error in a change of 0.63 eV, where 0.5 was allowed and predicting no change gives 1.03", "least_change_taken_as_resolved": "0.65 eV"}}, "failed": {"barrier for electrons": "an error in a change of 1.63 eV, against a bar of 0.50 and 1.60 for predicting no change"}}, "known_limit": "Against 12 measured cases on GaN and SiC, ten of this method's conduction edges were within about 0.8 eV, as often high as low. MgO's was about 3 eV too low, and that of an oxide of Al and Ti 1.5 eV too high. So a change in the barrier for electrons between insulators was no better than predicting none.", "caveats": ["By our own rule, a cell is partly crystallised if its cations' strongest Bragg peak is over half a perfect crystal's. Glassy ones have 0.15 to 0.4 of it, and some lie between.", "The hybrid's gaps of these glasses can miss those of real films by about 2 eV either way. Silica's is 9.9 eV against a measured 8.9 (Afanas'ev and Stesmans, 2000), and MgO's barriers on GaN are 2.3 eV for holes and 0.1 for electrons, against a measured 1.2 and 2.8 (Supardan and colleagues, 2019)."], "quench_ps": 13.8, "partly_crystallised": false, "strongest_bragg_peak_of_the_cations": 0.225, "barriers_ev": {"electrons": 1.064, "holes": -0.312}, "r2scan_gap_at_one_k_point_ev": 1.21, "largest_force_left_ev_angstrom": 0.389, "structure_from_learned_potential": {"lattice_angstrom": [[9.567, 5.524, 0.0], [-9.567, 5.524, 0.0], [0.0, 0.0, 47.627]], "sites_fractional": [["Ga", 0.0085, 0.5119, 0.5891], ["Ga", 0.1761, 0.8404, 0.5907], ["Ga", 0.0031, 0.0085, 0.5834], ["Ga", 0.1668, 0.3351, 0.5936], ["Ga", 0.3332, 0.6655, 0.5878], ["Ga", 0.339, 0.1723, 0.5887], ["Ga", 0.4982, 0.5044, 0.5861], ["Ga", 0.6705, 0.8451, 0.5893], ["Ga", 0.502, 0.9994, 0.5891], ["Ga", 0.6659, 0.3396, 0.5861], ["Ga", 0.8329, 0.6683, 0.5822], ["Ga", 0.8351, 0.1872, 0.5913], ["N", 0.1716, 0.6765, 0.5749], ["N", 0.3379, 0.0051, 0.5757], ["N", 0.1716, 0.1715, 0.5761], ["N", 0.3273, 0.4963, 0.575], ["N", 0.5023, 0.8343, 0.5748], ["N", 0.4999, 0.3371, 0.5737], ["N", 0.6707, 0.6779, 0.5756], ["N", 0.8377, 0.0141, 0.5771], ["N", 0.6646, 0.1701, 0.5749], ["N", 0.8384, 0.5053, 0.5745], ["N", 0.0034, 0.8381, 0.5777], ["N", 0.0043, 0.3422, 0.5771], ["Ga", 0.1676, 0.6679, 0.5343], ["Ga", 0.3347, 0.0008, 0.5347], ["Ga", 0.1698, 0.1702, 0.5343], ["Ga", 0.331, 0.4987, 0.5344], ["Ga", 0.4996, 0.8334, 0.5342], ["Ga", 0.4996, 0.3329, 0.5334], ["Ga", 0.6654, 0.668, 0.5335], ["Ga", 0.8322, 0.0022, 0.5344], ["Ga", 0.6661, 0.1661, 0.5343], ["Ga", 0.8344, 0.4988, 0.5332], ["Ga", 0.0027, 0.8344, 0.5335], ["Ga", 0.0011, 0.3342, 0.5355], ["N", 0.0, 0.5, 0.5211], ["N", 0.1667, 0.8333, 0.5211], ["N", 0.0, 0.0, 0.5211], ["N", 0.1667, 0.3333, 0.5211], ["N", 0.3333, 0.6667, 0.5211], ["N", 0.3333, 0.1667, 0.5211], ["N", 0.5, 0.5, 0.5211], ["N", 0.6667, 0.8333, 0.5211], ["N", 0.5, 0.0, 0.5211], ["N", 0.6667, 0.3333, 0.5211], ["N", 0.8333, 0.6667, 0.5211], ["N", 0.8333, 0.1667, 0.5211], ["Ga", 0.0, 0.5, 0.4801], ["Ga", 0.1667, 0.8333, 0.4801], ["Ga", 0.0, 0.0, 0.4801], ["Ga", 0.1667, 0.3333, 0.4801], ["Ga", 0.3333, 0.6667, 0.4801], ["Ga", 0.3333, 0.1667, 0.4801], ["Ga", 0.5, 0.5, 0.4801], ["Ga", 0.6667, 0.8333, 0.4801], ["Ga", 0.5, 0.0, 0.4801], ["Ga", 0.6667, 0.3333, 0.4801], ["Ga", 0.8333, 0.6667, 0.4801], ["Ga", 0.8333, 0.1667, 0.4801], ["N", 0.1667, 0.6667, 0.4666], ["N", 0.3333, 1.0, 0.4666], ["N", 0.1667, 0.1667, 0.4666], ["N", 0.3333, 0.5, 0.4666], ["N", 0.5, 0.8333, 0.4666], ["N", 0.5, 0.3333, 0.4666], ["N", 0.6667, 0.6667, 0.4666], ["N", 0.8333, 1.0, 0.4666], ["N", 0.6667, 0.1667, 0.4666], ["N", 0.8333, 0.5, 0.4666], ["N", 0.0, 0.8333, 0.4666], ["N", 1.0, 0.3333, 0.4666], ["Ga", 0.1667, 0.6667, 0.4255], ["Ga", 0.3333, 1.0, 0.4255], ["Ga", 0.1667, 0.1667, 0.4255], ["Ga", 0.3333, 0.5, 0.4255], ["Ga", 0.5, 0.8333, 0.4255], ["Ga", 0.5, 0.3333, 0.4255], ["Ga", 0.6667, 0.6667, 0.4255], ["Ga", 0.8333, 1.0, 0.4255], ["Ga", 0.6667, 0.1667, 0.4255], ["Ga", 0.8333, 0.5, 0.4255], ["Ga", 0.0, 0.8333, 0.4255], ["Ga", 1.0, 0.3333, 0.4255], ["N", 0.0, 0.5, 0.4121], ["N", 0.1667, 0.8333, 0.4121], ["N", 0.0, 0.0, 0.4121], ["N", 0.1667, 0.3333, 0.4121], ["N", 0.3333, 0.6667, 0.4121], ["N", 0.3333, 0.1667, 0.4121], ["N", 0.5, 0.5, 0.4121], ["N", 0.6667, 0.8333, 0.4121], ["N", 0.5, 0.0, 0.4121], ["N", 0.6667, 0.3333, 0.4121], ["N", 0.8333, 0.6667, 0.4121], ["N", 0.8333, 0.1667, 0.4121], ["Ga", 0.0, 0.5, 0.371], ["Ga", 0.1667, 0.8333, 0.371], ["Ga", 0.0, 0.0, 0.371], ["Ga", 0.1667, 0.3333, 0.371], ["Ga", 0.3333, 0.6667, 0.371], ["Ga", 0.3333, 0.1667, 0.371], ["Ga", 0.5, 0.5, 0.371], ["Ga", 0.6667, 0.8333, 0.371], ["Ga", 0.5, 0.0, 0.371], ["Ga", 0.6667, 0.3333, 0.371], ["Ga", 0.8333, 0.6667, 0.371], ["Ga", 0.8333, 0.1667, 0.371], ["N", 0.1667, 0.6667, 0.3575], ["N", 0.3333, 1.0, 0.3575], ["N", 0.1667, 0.1667, 0.3575], ["N", 0.3333, 0.5, 0.3575], ["N", 0.5, 0.8333, 0.3575], ["N", 0.5, 0.3333, 0.3575], ["N", 0.6667, 0.6667, 0.3575], ["N", 0.8333, 1.0, 0.3575], ["N", 0.6667, 0.1667, 0.3575], ["N", 0.8333, 0.5, 0.3575], ["N", 0.0, 0.8333, 0.3575], ["N", 1.0, 0.3333, 0.3575], ["H", 0.3333, 1.0, 0.3361], ["H", 0.1667, 0.1667, 0.3361], ["H", 0.3333, 0.5, 0.3361], ["H", 0.5, 0.8333, 0.3361], ["H", 0.6667, 0.6667, 0.3361], ["H", 0.6667, 0.1667, 0.3361], ["H", 0.8333, 0.5, 0.3361], ["H", 0.0, 0.8333, 0.3361], ["H", 1.0, 0.3333, 0.3361], ["Ga", 0.9992, 0.5031, 0.0006], ["Ga", 0.1589, 0.8349, 0.998], ["Ga", 0.0045, 0.0067, 0.9985], ["Ga", 0.169, 0.339, 0.0], ["Ga", 0.3296, 0.6715, 0.9989], ["Ga", 0.3353, 0.1752, 0.0008], ["Ga", 0.5033, 0.5064, 0.0015], ["Ga", 0.6622, 0.8344, 0.0014], ["Ga", 0.4977, 0.0026, 0.9998], ["Ga", 0.6676, 0.3378, 0.0031], ["Ga", 0.8342, 0.6713, 0.0033], ["Ga", 0.8345, 0.1705, 0.0002], ["N", 0.1653, 0.6732, 0.0135], ["N", 0.3284, 0.0021, 0.0115], ["N", 0.1676, 0.1716, 0.0138], ["N", 0.3368, 0.5079, 0.0133], ["N", 0.4957, 0.8365, 0.0134], ["N", 0.5015, 0.3394, 0.0148], ["N", 0.6662, 0.6695, 0.0154], ["N", 0.8345, 0.0021, 0.0122], ["N", 0.6659, 0.169, 0.014], ["N", 0.8335, 0.5035, 0.0145], ["N", 0.0009, 0.8405, 0.0137], ["N", 0.0013, 0.337, 0.0133], ["Ga", 0.167, 0.6681, 0.0542], ["Ga", 0.3323, 0.9996, 0.0537], ["Ga", 0.1665, 0.1671, 0.0545], ["Ga", 0.3338, 0.5013, 0.0544], ["Ga", 0.4989, 0.8333, 0.0544], ["Ga", 0.4999, 0.3341, 0.0554], ["Ga", 0.6662, 0.6667, 0.0556], ["Ga", 0.8342, 0.0002, 0.054], ["Ga", 0.6665, 0.1662, 0.0548], ["Ga", 0.8339, 0.5005, 0.0553], ["Ga", 0.0015, 0.8353, 0.0546], ["Ga", 0.0005, 0.3338, 0.0544], ["N", 0.0, 0.5, 0.068], ["N", 0.1667, 0.8333, 0.068], ["N", 0.0, 0.0, 0.068], ["N", 0.1667, 0.3333, 0.068], ["N", 0.3333, 0.6667, 0.068], ["N", 0.3333, 0.1667, 0.068], ["N", 0.5, 0.5, 0.068], ["N", 0.6667, 0.8333, 0.068], ["N", 0.5, 0.0, 0.068], ["N", 0.6667, 0.3333, 0.068], ["N", 0.8333, 0.6667, 0.068], ["N", 0.8333, 0.1667, 0.068], ["Ga", 0.0, 0.5, 0.1091], ["Ga", 0.1667, 0.8333, 0.1091], ["Ga", 0.0, 0.0, 0.1091], ["Ga", 0.1667, 0.3333, 0.1091], ["Ga", 0.3333, 0.6667, 0.1091], ["Ga", 0.3333, 0.1667, 0.1091], ["Ga", 0.5, 0.5, 0.1091], ["Ga", 0.6667, 0.8333, 0.1091], ["Ga", 0.5, 0.0, 0.1091], ["Ga", 0.6667, 0.3333, 0.1091], ["Ga", 0.8333, 0.6667, 0.1091], ["Ga", 0.8333, 0.1667, 0.1091], ["N", 0.1667, 0.6667, 0.1225], ["N", 0.3333, 1.0, 0.1225], ["N", 0.1667, 0.1667, 0.1225], ["N", 0.3333, 0.5, 0.1225], ["N", 0.5, 0.8333, 0.1225], ["N", 0.5, 0.3333, 0.1225], ["N", 0.6667, 0.6667, 0.1225], ["N", 0.8333, 1.0, 0.1225], ["N", 0.6667, 0.1667, 0.1225], ["N", 0.8333, 0.5, 0.1225], ["N", 0.0, 0.8333, 0.1225], ["N", 1.0, 0.3333, 0.1225], ["Ga", 0.1667, 0.6667, 0.1636], ["Ga", 0.3333, 1.0, 0.1636], ["Ga", 0.1667, 0.1667, 0.1636], ["Ga", 0.3333, 0.5, 0.1636], ["Ga", 0.5, 0.8333, 0.1636], ["Ga", 0.5, 0.3333, 0.1636], ["Ga", 0.6667, 0.6667, 0.1636], ["Ga", 0.8333, 1.0, 0.1636], ["Ga", 0.6667, 0.1667, 0.1636], ["Ga", 0.8333, 0.5, 0.1636], ["Ga", 0.0, 0.8333, 0.1636], ["Ga", 1.0, 0.3333, 0.1636], ["N", 0.0, 0.5, 0.177], ["N", 0.1667, 0.8333, 0.177], ["N", 0.0, 0.0, 0.177], ["N", 0.1667, 0.3333, 0.177], ["N", 0.3333, 0.6667, 0.177], ["N", 0.3333, 0.1667, 0.177], ["N", 0.5, 0.5, 0.177], ["N", 0.6667, 0.8333, 0.177], ["N", 0.5, 0.0, 0.177], ["N", 0.6667, 0.3333, 0.177], ["N", 0.8333, 0.6667, 0.177], ["N", 0.8333, 0.1667, 0.177], ["Ga", 0.0, 0.5, 0.2181], ["Ga", 0.1667, 0.8333, 0.2181], ["Ga", 0.0, 0.0, 0.2181], ["Ga", 0.1667, 0.3333, 0.2181], ["Ga", 0.3333, 0.6667, 0.2181], ["Ga", 0.3333, 0.1667, 0.2181], ["Ga", 0.5, 0.5, 0.2181], ["Ga", 0.6667, 0.8333, 0.2181], ["Ga", 0.5, 0.0, 0.2181], ["Ga", 0.6667, 0.3333, 0.2181], ["Ga", 0.8333, 0.6667, 0.2181], ["Ga", 0.8333, 0.1667, 0.2181], ["N", 0.1667, 0.6667, 0.2316], ["N", 0.3333, 1.0, 0.2316], ["N", 0.1667, 0.1667, 0.2316], ["N", 0.3333, 0.5, 0.2316], ["N", 0.5, 0.8333, 0.2316], ["N", 0.5, 0.3333, 0.2316], ["N", 0.6667, 0.6667, 0.2316], ["N", 0.8333, 1.0, 0.2316], ["N", 0.6667, 0.1667, 0.2316], ["N", 0.8333, 0.5, 0.2316], ["N", 0.0, 0.8333, 0.2316], ["N", 1.0, 0.3333, 0.2316], ["H", 0.3333, 1.0, 0.253], ["H", 0.1667, 0.1667, 0.253], ["H", 0.3333, 0.5, 0.253], ["H", 0.5, 0.8333, 0.253], ["H", 0.6667, 0.6667, 0.253], ["H", 0.6667, 0.1667, 0.253], ["H", 0.8333, 0.5, 0.253], ["H", 0.0, 0.8333, 0.253], ["H", 1.0, 0.3333, 0.253], ["N", 0.6287, 0.5059, 0.6788], ["Si", 0.681, 0.0334, 0.6406], ["N", 0.9356, 0.6495, 0.9099], ["O", 0.8266, 0.335, 0.8705], ["O", 0.6643, 0.2374, 0.7674], ["O", 0.1498, 0.4231, 0.8652], ["O", 0.7533, 0.512, 0.8566], ["O", 0.1626, 0.4963, 0.6744], ["N", 0.7559, 0.4482, 0.7304], ["O", 0.01, 0.8024, 0.8345], ["O", 0.7315, 0.3129, 0.8199], ["N", 0.5334, 0.5133, 0.9571], ["N", 0.7621, 0.7582, 0.8579], ["Nb", 0.3483, 0.5103, 0.9414], ["O", 0.0566, 0.1675, 0.8103], ["Si", 0.2065, 0.2204, 0.8257], ["O", 0.4863, 0.194, 0.725], ["O", 0.3011, 0.2891, 0.7383], ["Nb", 0.3459, 0.0197, 0.8175], ["O", 0.3679, 0.4103, 0.674], ["N", 0.2011, 0.3487, 0.9611], ["Si", 0.6794, 0.6873, 0.9505], ["O", 0.6546, 0.9361, 0.8512], ["O", 0.3696, 0.2292, 0.9628], ["Nb", 0.1391, 0.6352, 0.6584], ["Si", 0.9058, 0.0711, 0.7952], ["Nb", 0.8125, 0.5532, 0.6962], ["O", 0.6675, 0.1256, 0.9091], ["O", 0.6819, 0.3814, 0.6242], ["N", 0.2892, 0.6478, 0.9591], ["O", 0.7307, 0.1818, 0.7179], ["Nb", 0.3561, 0.5291, 0.8779], ["Nb", 0.3255, 0.5664, 0.8044], ["O", 0.3463, 0.5079, 0.7687], ["Nb", 0.9173, 0.9025, 0.7341], ["O", 0.82, 0.1766, 0.9619], ["O", 0.8104, 0.1464, 0.7956], ["Si", 0.6846, 0.183, 0.7977], ["O", 0.158, 0.5663, 0.8094], ["Nb", 0.3676, 0.0195, 0.6499], ["N", 0.5288, 0.236, 0.8604], ["Si", 0.5179, 0.3485, 0.9488], ["O", 0.5258, 0.6916, 0.6762], ["Nb", 0.7516, 0.5616, 0.7691], ["O", 0.5105, 0.0202, 0.9612], ["O", 0.9468, 0.2178, 0.6839], ["Si", 0.7014, 0.3419, 0.8521], ["Nb", 0.9203, 0.7241, 0.8683], ["N", 0.2962, 0.3817, 0.9107], ["Si", 0.6505, 0.2589, 0.7336], ["N", 0.0119, 0.8997, 0.8909], ["Nb", 0.6145, 0.5859, 0.8418], ["O", 0.8631, 0.7382, 0.7056], ["O", 0.8203, 0.6972, 0.9654], ["Si", 0.4193, 0.4435, 0.7483], ["O", 0.2275, 0.7859, 0.9072], ["O", 0.5478, 0.4403, 0.7623], ["O", 0.8276, 0.9889, 0.7134], ["O", 0.0271, 0.5588, 0.6265], ["Nb", 0.5021, 0.3722, 0.6488], ["O", 0.9193, 0.0453, 0.8614], ["O", 0.9906, 0.523, 0.9629], ["O", 0.8165, 0.4049, 0.671], ["Si", 0.2334, 0.7709, 0.8739], ["Nb", 0.1723, 0.1882, 0.9357], ["N", 0.4309, 0.7682, 0.8012], ["Nb", 0.2721, 0.1295, 0.7166], ["O", 0.8193, 0.927, 0.813], ["O", 0.0505, 0.0289, 0.96], ["N", 0.5075, 0.9728, 0.6303], ["N", 0.3171, 0.9032, 0.8499], ["O", 0.7578, 0.7504, 0.9212], ["Nb", 0.4042, 0.2604, 0.8826], ["N", 0.4725, 0.641, 0.8396], ["O", 0.3615, 0.1728, 0.6283], ["Si", 0.5035, 0.5467, 0.6891], ["O", 0.3342, 0.705, 0.8669], ["Nb", 0.6654, 0.1665, 0.9436], ["O", 0.0227, 0.6508, 0.6827], ["N", 0.5088, 0.4923, 0.6241], ["N", 0.787, 0.1982, 0.6299], ["O", 0.5622, 0.1997, 0.6597], ["Si", 0.7241, 0.296, 0.6472], ["Nb", 0.0779, 0.6946, 0.8114], ["O", 0.928, 0.0261, 0.7645], ["O", 0.1749, 0.1685, 0.6877], ["O", 0.6254, 0.7838, 0.9644], ["N", 0.4816, 0.4549, 0.8708], ["O", 0.6474, 0.3338, 0.9632], ["Nb", 0.0162, 0.4624, 0.8776], ["O", 0.0366, 0.147, 0.9078], ["Nb", 0.1403, 0.6536, 0.9407], ["O", 0.3267, 0.8068, 0.6699], ["Si", 0.8003, 0.1074, 0.6993], ["O", 0.4356, 0.6442, 0.909], ["N", 0.0673, 0.6414, 0.8605], ["O", 0.2082, 0.8747, 0.629], ["Si", 0.0538, 0.0697, 0.8794], ["O", 0.6816, 0.0181, 0.6744], ["O", 0.6638, 0.5633, 0.8066], ["N", 0.2052, 0.168, 0.8605], ["Nb", 0.9573, 0.7987, 0.9285], ["O", 0.1139, 0.806, 0.9582], ["N", 0.9313, 0.6009, 0.7891], ["Si", 0.7891, 0.917, 0.8462], ["O", 0.5339, 0.3189, 0.9168], ["O", 0.475, 0.5508, 0.7218], ["Nb", 0.4594, 0.7745, 0.6502], ["O", 0.2158, 0.8677, 0.7942], ["O", 0.2925, 0.3894, 0.8225], ["Nb", 0.4704, 0.8425, 0.8366], ["O", 0.2975, 0.1597, 0.8095], ["N", 0.1331, 0.2836, 0.6317], ["O", 0.2677, 0.1252, 0.913], ["N", 0.8084, 0.7358, 0.7576], ["N", 0.3309, 0.649, 0.6271], ["O", 0.311, 0.0294, 0.6845], ["N", 0.118, 0.9817, 0.7328], ["Nb", 0.1374, 0.3041, 0.6693], ["O", 0.68, 0.8898, 0.6283], ["O", 0.0847, 0.4965, 0.9137], ["N", 0.5249, 0.0501, 0.8101]]}, "structure_after_r2scan": {"lattice_angstrom": [[9.567, 5.524, 0.0], [-9.567, 5.524, 0.0], [0.0, 0.0, 47.627]], "sites_fractional": [["Ga", 0.0063, 0.508, 0.5904], ["Ga", 0.1702, 0.838, 0.59], ["Ga", 0.0139, 0.0321, 0.5946], ["Ga", 0.1611, 0.3208, 0.5925], ["Ga", 0.3297, 0.6577, 0.588], ["Ga", 0.3392, 0.1686, 0.5872], ["Ga", 0.4986, 0.5006, 0.5872], ["Ga", 0.6706, 0.8382, 0.5888], ["Ga", 0.4981, 0.9894, 0.5895], ["Ga", 0.6678, 0.3358, 0.5856], ["Ga", 0.8357, 0.6717, 0.5834], ["Ga", 0.8302, 0.1731, 0.5922], ["N", 0.1689, 0.6722, 0.5755], ["N", 0.3382, 0.0002, 0.5754], ["N", 0.1758, 0.1694, 0.5741], ["N", 0.3261, 0.4891, 0.5751], ["N", 0.4996, 0.8268, 0.5748], ["N", 0.5026, 0.3349, 0.5736], ["N", 0.6697, 0.6728, 0.5749], ["N", 0.8387, 0.0094, 0.5777], ["N", 0.6624, 0.1636, 0.5754], ["N", 0.839, 0.5056, 0.5751], ["N", 0.0026, 0.8455, 0.5791], ["N", 0.0, 0.3364, 0.578], ["Ga", 0.167, 0.6675, 0.5348], ["Ga", 0.3349, 0.0004, 0.5346], ["Ga", 0.1677, 0.1675, 0.5343], ["Ga", 0.331, 0.4971, 0.5346], ["Ga", 0.4996, 0.8326, 0.5344], ["Ga", 0.4995, 0.3329, 0.5336], ["Ga", 0.6658, 0.6678, 0.5337], ["Ga", 0.8353, 0.0023, 0.5359], ["Ga", 0.666, 0.1649, 0.5347], ["Ga", 0.8348, 0.4999, 0.5338], ["Ga", 0.0027, 0.8383, 0.5355], ["Ga", 0.0003, 0.3333, 0.536], ["N", 0.0, 0.5, 0.5211], ["N", 0.1667, 0.8333, 0.5211], ["N", 0.0, 0.0, 0.5211], ["N", 0.1667, 0.3333, 0.5211], ["N", 0.3333, 0.6667, 0.5211], ["N", 0.3333, 0.1667, 0.5211], ["N", 0.5, 0.5, 0.5211], ["N", 0.6667, 0.8333, 0.5211], ["N", 0.5, 0.0, 0.5211], ["N", 0.6667, 0.3333, 0.5211], ["N", 0.8333, 0.6667, 0.5211], ["N", 0.8333, 0.1667, 0.5211], ["Ga", 0.0, 0.5, 0.4801], ["Ga", 0.1667, 0.8333, 0.4801], ["Ga", 0.0, 0.0, 0.4801], ["Ga", 0.1667, 0.3333, 0.4801], ["Ga", 0.3333, 0.6667, 0.4801], ["Ga", 0.3333, 0.1667, 0.4801], ["Ga", 0.5, 0.5, 0.4801], ["Ga", 0.6667, 0.8333, 0.4801], ["Ga", 0.5, 0.0, 0.4801], ["Ga", 0.6667, 0.3333, 0.4801], ["Ga", 0.8333, 0.6667, 0.4801], ["Ga", 0.8333, 0.1667, 0.4801], ["N", 0.1667, 0.6667, 0.4666], ["N", 0.3333, 1.0, 0.4666], ["N", 0.1667, 0.1667, 0.4666], ["N", 0.3333, 0.5, 0.4666], ["N", 0.5, 0.8333, 0.4666], ["N", 0.5, 0.3333, 0.4666], ["N", 0.6667, 0.6667, 0.4666], ["N", 0.8333, 1.0, 0.4666], ["N", 0.6667, 0.1667, 0.4666], ["N", 0.8333, 0.5, 0.4666], ["N", 0.0, 0.8333, 0.4666], ["N", 1.0, 0.3333, 0.4666], ["Ga", 0.1667, 0.6667, 0.4255], ["Ga", 0.3333, 1.0, 0.4255], ["Ga", 0.1667, 0.1667, 0.4255], ["Ga", 0.3333, 0.5, 0.4255], ["Ga", 0.5, 0.8333, 0.4255], ["Ga", 0.5, 0.3333, 0.4255], ["Ga", 0.6667, 0.6667, 0.4255], ["Ga", 0.8333, 1.0, 0.4255], ["Ga", 0.6667, 0.1667, 0.4255], ["Ga", 0.8333, 0.5, 0.4255], ["Ga", 0.0, 0.8333, 0.4255], ["Ga", 1.0, 0.3333, 0.4255], ["N", 0.0, 0.5, 0.4121], ["N", 0.1667, 0.8333, 0.4121], ["N", 0.0, 0.0, 0.4121], ["N", 0.1667, 0.3333, 0.4121], ["N", 0.3333, 0.6667, 0.4121], ["N", 0.3333, 0.1667, 0.4121], ["N", 0.5, 0.5, 0.4121], ["N", 0.6667, 0.8333, 0.4121], ["N", 0.5, 0.0, 0.4121], ["N", 0.6667, 0.3333, 0.4121], ["N", 0.8333, 0.6667, 0.4121], ["N", 0.8333, 0.1667, 0.4121], ["Ga", 0.0, 0.5, 0.371], ["Ga", 0.1667, 0.8333, 0.371], ["Ga", 0.0, 0.0, 0.371], ["Ga", 0.1667, 0.3333, 0.371], ["Ga", 0.3333, 0.6667, 0.371], ["Ga", 0.3333, 0.1667, 0.371], ["Ga", 0.5, 0.5, 0.371], ["Ga", 0.6667, 0.8333, 0.371], ["Ga", 0.5, 0.0, 0.371], ["Ga", 0.6667, 0.3333, 0.371], ["Ga", 0.8333, 0.6667, 0.371], ["Ga", 0.8333, 0.1667, 0.371], ["N", 0.1667, 0.6667, 0.3575], ["N", 0.3333, 1.0, 0.3575], ["N", 0.1667, 0.1667, 0.3575], ["N", 0.3333, 0.5, 0.3575], ["N", 0.5, 0.8333, 0.3575], ["N", 0.5, 0.3333, 0.3575], ["N", 0.6667, 0.6667, 0.3575], ["N", 0.8333, 1.0, 0.3575], ["N", 0.6667, 0.1667, 0.3575], ["N", 0.8333, 0.5, 0.3575], ["N", 0.0, 0.8333, 0.3575], ["N", 1.0, 0.3333, 0.3575], ["H", 0.3333, 1.0, 0.3361], ["H", 0.1667, 0.1667, 0.3361], ["H", 0.3333, 0.5, 0.3361], ["H", 0.5, 0.8333, 0.3361], ["H", 0.6667, 0.6667, 0.3361], ["H", 0.6667, 0.1667, 0.3361], ["H", 0.8333, 0.5, 0.3361], ["H", 0.0, 0.8333, 0.3361], ["H", 1.0, 0.3333, 0.3361], ["Ga", 0.9985, 0.4967, 0.0003], ["Ga", 0.157, 0.8269, 0.9969], ["Ga", 0.003, 0.0002, 0.9988], ["Ga", 0.1655, 0.3295, 0.9997], ["Ga", 0.3303, 0.664, 0.9983], ["Ga", 0.3333, 0.1681, 0.0013], ["Ga", 0.5015, 0.4986, 0.0007], ["Ga", 0.6623, 0.8285, 0.9999], ["Ga", 0.4961, 0.9983, 0.9998], ["Ga", 0.6672, 0.3321, 0.0039], ["Ga", 0.8319, 0.6646, 0.0031], ["Ga", 0.829, 0.1663, 0.9982], ["N", 0.1657, 0.6675, 0.0129], ["N", 0.3253, 0.9947, 0.0118], ["N", 0.1661, 0.1647, 0.0143], ["N", 0.3345, 0.4998, 0.0131], ["N", 0.4964, 0.8313, 0.0127], ["N", 0.4996, 0.3337, 0.0152], ["N", 0.6642, 0.6637, 0.0151], ["N", 0.8327, 0.9987, 0.0113], ["N", 0.6635, 0.1628, 0.0145], ["N", 0.8346, 0.4991, 0.0146], ["N", 0.9994, 0.833, 0.0134], ["N", 0.9982, 0.3295, 0.0129], ["Ga", 0.167, 0.6676, 0.0538], ["Ga", 0.3316, 0.9985, 0.0536], ["Ga", 0.1664, 0.1665, 0.0546], ["Ga", 0.3336, 0.5004, 0.0541], ["Ga", 0.4991, 0.8327, 0.0539], ["Ga", 0.4996, 0.3339, 0.0554], ["Ga", 0.6658, 0.6662, 0.0552], ["Ga", 0.8336, 0.0002, 0.0533], ["Ga", 0.6665, 0.1653, 0.0548], ["Ga", 0.8342, 0.5002, 0.0552], ["Ga", 0.0014, 0.8344, 0.0543], ["Ga", 0.9996, 0.3325, 0.054], ["N", 0.0, 0.5, 0.068], ["N", 0.1667, 0.8333, 0.068], ["N", 0.0, 0.0, 0.068], ["N", 0.1667, 0.3333, 0.068], ["N", 0.3333, 0.6667, 0.068], ["N", 0.3333, 0.1667, 0.068], ["N", 0.5, 0.5, 0.068], ["N", 0.6667, 0.8333, 0.068], ["N", 0.5, 0.0, 0.068], ["N", 0.6667, 0.3333, 0.068], ["N", 0.8333, 0.6667, 0.068], ["N", 0.8333, 0.1667, 0.068], ["Ga", 0.0, 0.5, 0.1091], ["Ga", 0.1667, 0.8333, 0.1091], ["Ga", 0.0, 0.0, 0.1091], ["Ga", 0.1667, 0.3333, 0.1091], ["Ga", 0.3333, 0.6667, 0.1091], ["Ga", 0.3333, 0.1667, 0.1091], ["Ga", 0.5, 0.5, 0.1091], ["Ga", 0.6667, 0.8333, 0.1091], ["Ga", 0.5, 0.0, 0.1091], ["Ga", 0.6667, 0.3333, 0.1091], ["Ga", 0.8333, 0.6667, 0.1091], ["Ga", 0.8333, 0.1667, 0.1091], ["N", 0.1667, 0.6667, 0.1225], ["N", 0.3333, 1.0, 0.1225], ["N", 0.1667, 0.1667, 0.1225], ["N", 0.3333, 0.5, 0.1225], ["N", 0.5, 0.8333, 0.1225], ["N", 0.5, 0.3333, 0.1225], ["N", 0.6667, 0.6667, 0.1225], ["N", 0.8333, 1.0, 0.1225], ["N", 0.6667, 0.1667, 0.1225], ["N", 0.8333, 0.5, 0.1225], ["N", 0.0, 0.8333, 0.1225], ["N", 1.0, 0.3333, 0.1225], ["Ga", 0.1667, 0.6667, 0.1636], ["Ga", 0.3333, 1.0, 0.1636], ["Ga", 0.1667, 0.1667, 0.1636], ["Ga", 0.3333, 0.5, 0.1636], ["Ga", 0.5, 0.8333, 0.1636], ["Ga", 0.5, 0.3333, 0.1636], ["Ga", 0.6667, 0.6667, 0.1636], ["Ga", 0.8333, 1.0, 0.1636], ["Ga", 0.6667, 0.1667, 0.1636], ["Ga", 0.8333, 0.5, 0.1636], ["Ga", 0.0, 0.8333, 0.1636], ["Ga", 1.0, 0.3333, 0.1636], ["N", 0.0, 0.5, 0.177], ["N", 0.1667, 0.8333, 0.177], ["N", 0.0, 0.0, 0.177], ["N", 0.1667, 0.3333, 0.177], ["N", 0.3333, 0.6667, 0.177], ["N", 0.3333, 0.1667, 0.177], ["N", 0.5, 0.5, 0.177], ["N", 0.6667, 0.8333, 0.177], ["N", 0.5, 0.0, 0.177], ["N", 0.6667, 0.3333, 0.177], ["N", 0.8333, 0.6667, 0.177], ["N", 0.8333, 0.1667, 0.177], ["Ga", 0.0, 0.5, 0.2181], ["Ga", 0.1667, 0.8333, 0.2181], ["Ga", 0.0, 0.0, 0.2181], ["Ga", 0.1667, 0.3333, 0.2181], ["Ga", 0.3333, 0.6667, 0.2181], ["Ga", 0.3333, 0.1667, 0.2181], ["Ga", 0.5, 0.5, 0.2181], ["Ga", 0.6667, 0.8333, 0.2181], ["Ga", 0.5, 0.0, 0.2181], ["Ga", 0.6667, 0.3333, 0.2181], ["Ga", 0.8333, 0.6667, 0.2181], ["Ga", 0.8333, 0.1667, 0.2181], ["N", 0.1667, 0.6667, 0.2316], ["N", 0.3333, 1.0, 0.2316], ["N", 0.1667, 0.1667, 0.2316], ["N", 0.3333, 0.5, 0.2316], ["N", 0.5, 0.8333, 0.2316], ["N", 0.5, 0.3333, 0.2316], ["N", 0.6667, 0.6667, 0.2316], ["N", 0.8333, 1.0, 0.2316], ["N", 0.6667, 0.1667, 0.2316], ["N", 0.8333, 0.5, 0.2316], ["N", 0.0, 0.8333, 0.2316], ["N", 1.0, 0.3333, 0.2316], ["H", 0.3333, 1.0, 0.253], ["H", 0.1667, 0.1667, 0.253], ["H", 0.3333, 0.5, 0.253], ["H", 0.5, 0.8333, 0.253], ["H", 0.6667, 0.6667, 0.253], ["H", 0.6667, 0.1667, 0.253], ["H", 0.8333, 0.5, 0.253], ["H", 0.0, 0.8333, 0.253], ["H", 1.0, 0.3333, 0.253], ["N", 0.6028, 0.4619, 0.6813], ["Si", 0.661, 0.9971, 0.6414], ["N", 0.9277, 0.6036, 0.9106], ["O", 0.8293, 0.2852, 0.873], ["O", 0.6595, 0.1874, 0.769], ["O", 0.1549, 0.3744, 0.8657], ["O", 0.7525, 0.4566, 0.8562], ["O", 0.1276, 0.4095, 0.6702], ["N", 0.7393, 0.3908, 0.7307], ["O", 0.004, 0.7368, 0.8335], ["O", 0.7222, 0.2441, 0.8225], ["N", 0.5255, 0.4947, 0.9565], ["N", 0.7582, 0.7005, 0.8568], ["Nb", 0.3287, 0.4754, 0.9405], ["O", 0.0548, 0.1137, 0.81], ["Si", 0.2045, 0.1603, 0.8254], ["O", 0.4754, 0.1317, 0.7271], ["O", 0.2851, 0.2294, 0.7368], ["Nb", 0.3303, 0.9457, 0.8124], ["O", 0.3455, 0.3634, 0.6689], ["N", 0.1911, 0.32, 0.9611], ["Si", 0.6741, 0.6673, 0.9494], ["O", 0.6501, 0.8776, 0.8491], ["O", 0.3669, 0.2133, 0.9632], ["Nb", 0.1083, 0.5647, 0.6629], ["Si", 0.904, 0.0177, 0.7949], ["Nb", 0.793, 0.5058, 0.6984], ["O", 0.6417, 0.0697, 0.9091], ["O", 0.6813, 0.3587, 0.6242], ["N", 0.296, 0.6342, 0.9586], ["O", 0.725, 0.1324, 0.7189], ["Nb", 0.3602, 0.4852, 0.8777], ["Nb", 0.309, 0.5001, 0.8052], ["O", 0.3131, 0.4369, 0.7688], ["Nb", 0.9044, 0.8468, 0.7344], ["O", 0.7973, 0.172, 0.9606], ["O", 0.8057, 0.0898, 0.7954], ["Si", 0.6778, 0.1229, 0.7986], ["O", 0.1401, 0.4968, 0.8105], ["Nb", 0.3599, 0.0096, 0.6478], ["N", 0.5317, 0.1873, 0.8645], ["Si", 0.5174, 0.331, 0.9497], ["O", 0.4977, 0.6451, 0.6758], ["Nb", 0.7378, 0.5067, 0.7699], ["O", 0.495, 0.0087, 0.9614], ["O", 0.9283, 0.1451, 0.6828], ["Si", 0.7024, 0.2866, 0.8543], ["Nb", 0.9158, 0.6677, 0.8683], ["N", 0.2945, 0.3405, 0.9114], ["Si", 0.6414, 0.204, 0.7354], ["N", 0.0083, 0.8485, 0.8892], ["Nb", 0.6076, 0.5264, 0.8418], ["O", 0.8524, 0.6953, 0.7034], ["O", 0.8131, 0.6733, 0.9649], ["Si", 0.3934, 0.3891, 0.7469], ["O", 0.2272, 0.7512, 0.9047], ["O", 0.536, 0.406, 0.7579], ["O", 0.7993, 0.9245, 0.7145], ["O", 0.0163, 0.5419, 0.6283], ["Nb", 0.5109, 0.3617, 0.6463], ["O", 0.9148, 0.9906, 0.8603], ["O", 0.9972, 0.5039, 0.9622], ["O", 0.8063, 0.3714, 0.671], ["Si", 0.2297, 0.7198, 0.8719], ["Nb", 0.1724, 0.1548, 0.9349], ["N", 0.4152, 0.699, 0.7999], ["Nb", 0.2676, 0.0735, 0.7167], ["O", 0.8198, 0.8709, 0.8119], ["O", 0.0515, 0.0103, 0.9613], ["N", 0.486, 0.9396, 0.631], ["N", 0.3053, 0.8421, 0.8459], ["O", 0.7518, 0.7163, 0.9196], ["Nb", 0.4006, 0.2091, 0.8836], ["N", 0.4679, 0.5827, 0.8388], ["O", 0.3635, 0.1705, 0.6268], ["Si", 0.4679, 0.4955, 0.6881], ["O", 0.3326, 0.6564, 0.8653], ["Nb", 0.6392, 0.1466, 0.94], ["O", 0.0075, 0.5836, 0.6902], ["N", 0.5275, 0.4987, 0.6247], ["N", 0.7692, 0.1625, 0.6306], ["O", 0.5528, 0.1741, 0.6591], ["Si", 0.7139, 0.2652, 0.6471], ["Nb", 0.0621, 0.6256, 0.8099], ["O", 0.927, 0.9777, 0.7636], ["O", 0.1632, 0.1128, 0.6844], ["O", 0.6323, 0.7732, 0.9632], ["N", 0.4846, 0.4052, 0.8724], ["O", 0.6484, 0.3294, 0.9655], ["Nb", 0.0211, 0.4101, 0.8796], ["O", 0.0352, 0.0974, 0.9066], ["Nb", 0.145, 0.6317, 0.9396], ["O", 0.2863, 0.7285, 0.6719], ["Si", 0.7806, 0.0462, 0.7001], ["O", 0.4345, 0.606, 0.9077], ["N", 0.0635, 0.5827, 0.8617], ["O", 0.2023, 0.8764, 0.6276], ["Si", 0.0497, 0.0172, 0.8785], ["O", 0.6596, 0.9732, 0.6749], ["O", 0.6447, 0.4882, 0.8059], ["N", 0.203, 0.1141, 0.8603], ["Nb", 0.9487, 0.7563, 0.9276], ["O", 0.1108, 0.7829, 0.9566], ["N", 0.9114, 0.5283, 0.7883], ["Si", 0.786, 0.8597, 0.8452], ["O", 0.5392, 0.273, 0.92], ["O", 0.4206, 0.4899, 0.7197], ["Nb", 0.4329, 0.7316, 0.6506], ["O", 0.1985, 0.791, 0.79], ["O", 0.2979, 0.3285, 0.822], ["Nb", 0.466, 0.7856, 0.8343], ["O", 0.2852, 0.0898, 0.8084], ["N", 0.0773, 0.1785, 0.6251], ["O", 0.2683, 0.0827, 0.9151], ["N", 0.8069, 0.6864, 0.7583], ["N", 0.3155, 0.6075, 0.626], ["O", 0.3062, 0.9798, 0.6835], ["N", 0.1102, 0.9274, 0.7309], ["Nb", 0.1093, 0.2238, 0.6654], ["O", 0.665, 0.8611, 0.6277], ["O", 0.1084, 0.4687, 0.9148], ["N", 0.516, 0.9822, 0.8077]]}, "definitions": "The barrier for holes is the channel's valence edge less the insulator's, and that for electrons is the insulator's conduction edge less the channel's. By our own rule, the glass's valence edge passes over one filled level for every 20 anions, which in oxides usually puts it 0.2 to 0.7 eV under the highest, and with nitrogen can put it further. Its conduction edge passes over up to as many empty levels that are spread over fewer than ten atoms.", "run_times": ["r²SCAN and HSE06 on the channel's crystal (4 atoms): 11 s on 16 vCPUs (Intel Xeon).", "melt, quench and vibrations of the glass with PET-MAD, 6 runs (105 atoms): 771 to 2,926 s each on 4 vCPUs (AMD EPYC, Intel Xeon).", "r²SCAN relaxation of the glass in the DFT code, 6 runs (105 atoms): 146 to 592 s each on 16 vCPUs (AMD EPYC, Intel Xeon).", "levels of the glass in the DFT code, once with HSE06 and twice with dielectric-dependent PBE0, 6 runs (105 atoms): 245 to 560 s each on 16 vCPUs (AMD EPYC, Intel Xeon).", "melt and quench of the insulator on the channel with PET-MAD, 10 runs (290 atoms): 777 to 7,486 s each on 16 vCPUs (AMD EPYC, Intel Xeon).", "r²SCAN relaxation of the stack in the DFT code, 10 runs (380 atoms): 376 to 1,000 s each on 16 vCPUs (AMD EPYC, Intel Xeon)."]}